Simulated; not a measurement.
{"formula": "FeVCl6", "space_group": "C2/c", "property": "effective masses", "method": {"name": "r²SCAN+U+rVV10 without spin–orbit coupling or phonons, as the bare bands' conductivity masses, averaged over each edge's carriers at 300 K", "program": "The DFT code and BoltzTraP2 26.3.1"}, "notes": ["The layers lie in the ab plane.", "A carrier's mass is the harmonic mean over directions.", "The distance to the next band is the least at one k-point, among the states within 0.1 eV of the edge.", "The moments are held in their order, which a real crystal may have lost at 300 K. Another order, even of nearly the same energy, can halve or double a heavy mass.", "Values are capped at 50 mₑ. A heavier mass is only rough, and the interpolation's noise can make it far too light.", "These masses can depend strongly on the U, and with the same U two codes differed by a quarter in one of our tests. Real carriers in such a crystal may hop as small polarons, which are left out.", "Coordinates of k are in the reciprocal axes of the conventional cell.", "The remaining notes are on the crystal's structure and ground state.", "The crystal's structure is within 0.1 Å of space group P-31c.", "In our tests on five chlorides and bromides, the gap in r²SCAN with a U was up to 1.5 eV too narrow.", "r²SCAN+U+rVV10 can choose the wrong magnetic order, or give one to a crystal that really has none.", "With a U, an order of the d orbitals can distort a crystal far more than it really does."], "caution": "Some of these results are doubtful; see the notes after them.", "values": {"electron_mass_mₑ": 7.0, "electron_masses_by_direction_mₑ": {"along b": 4.5, "along a": 4.8, "along c": "over 50"}, "electron_mass_within_layers_mₑ": 4.6, "electron_density_of_states_mass_mₑ": 5.8, "effective_density_of_conduction_states_at_300_K_per_cm3": 3.5e+20, "conduction_bottom_at": "zone-boundary point k = (0, 1, 0)", "distance_to_the_next_conduction_band_of_its_spin_eV": 0.25, "hole_mass_mₑ": 18, "hole_masses_by_direction_mₑ": {"along b": 7.7, "at 21° from a": 45, "at 6° from [101]": "over 50"}, "hole_mass_within_layers_mₑ": 13, "hole_density_of_states_mass_mₑ": 17, "effective_density_of_valence_states_at_300_K_per_cm3": 1.8e+21, "valence_top_at": "near k = (0.31, 0.58, 0.28)", "distance_to_the_next_valence_band_of_its_spin_eV": 0.03}, "structure": {"cell": {"a": 6.077, "b": 10.506, "c": 11.591, "beta": 90.44}, "sites": [["Fe", "4e", 0, 0.0012, 0.25], ["V", "4e", 0, 0.3351, 0.25], ["Cl", "8f", 0.1413, 0.1677, 0.3689], ["Cl", "8f", 0.1772, 0.4889, 0.3675], ["Cl", "8f", 0.1782, 0.1561, 0.8669]], "relaxed_in": "r²SCAN+U+rVV10 (U = 2.5 eV on Fe and 1 eV on V)", "starting_structure": "a calculated one, made by putting other elements into a structure from the Materials Project or the Crystallography Open Database and relaxing it with the learned potential PET-OMat"}, "ground_state": {"method": "r²SCAN+U+rVV10", "program": "dft", "energy_above_hull_meV_per_atom": 0, "magnetic_order": "antiferromagnetic"}, "notes_on_the_results": {"notes": ["Electrons, whose edge lies at the zone-boundary point k = (0, 1, 0): 4.51 mₑ along b, 4.78 along a and 11000 along c, with a harmonic mean of 6.96. Within the layers the mass runs from 4.51 mₑ along b to 4.78 along a, with a harmonic mean of 4.64. Their density-of-states mass, with all bands and valleys, is 5.81 mₑ. At the edge's own wavevector, the next band of its spin lies 0.38 eV higher. Among the states within 0.1 eV of the edge, that vertical distance falls to about 0.25 eV.", "Holes, whose edge lies at a point near k = (0.31, 0.58, 0.28): 7.65 mₑ along b, 45.3 at 21° from a and 90 at 6° from [101], with a harmonic mean of 18.3. Within the layers the mass runs from 7.65 mₑ along b to 48.4 along a, with a harmonic mean of 13.2. Their density-of-states mass, with all bands and valleys, is 17.3 mₑ. At the edge's own wavevector, the next band of its spin lies 0.25 eV lower. Among the states within 0.1 eV of the edge, that vertical distance falls to about 0.03 eV.", "HSE06 puts the conduction bottom at zone-boundary point k = (0, 1, 0.5), so the electrons' masses may differ from these.", "The gap of these bands, 1.34 eV, is well under HSE06's, 2.44, but HSE06 can overstate the gaps of such compounds, so either may be the nearer.", "The remaining notes are on the crystal's structure and ground state.", "The crystal's relaxation began in space group P-31c with 16 atoms in the primitive cell, and didn't keep that symmetry."], "on_the_method": {"known_error": "We have no test on magnets or on bands as narrow as its electrons' and holes', whose masses depend strongly on the functional and the U, and whose real carriers often hop as small polarons."}}, "run_times": {"this_property": ["r²SCAN+U+rVV10 single point with band energies, 5 runs (16 atoms, 108 k-points, spin-polarised): from 24 s (bands at 2 k-points) to 3.4 min (bands at 320 k-points) on 16 vCPUs, summing to 7.0 min.", "BoltzTraP2, band interpolation and Boltzmann transport (16 atoms, 12 bands, 264 irreducible k-points): 7 s on 4 vCPUs (Intel Xeon).", "Together these used 1.9 vCPU-hours."]}}